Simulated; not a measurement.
{"formula": "Sr2Au3Ga4Al", "space_group": "P-4m2", "property": "relaxed structure and formation energy", "method": {"name": "r²SCAN", "program": "our DFT code", "known_error": "On alloys and other crystals with few anions or none in our tests, it missed measured formation enthalpies by 0.05 eV per atom and volumes by 1.5% on average. Its competing phases and elements may have used any of our builds. Put on one zero, their energies agreed within 0.13 meV per atom in nine of ten, but about one magnetic run in fifty ended in another state."}, "notes": ["A learned potential took the relaxation's first steps, and DFT finished it. No distortion of lower symmetry was looked for, except any that an order of spins or orbitals brings, so the crystal may be unstable against one.", "The values with spin–orbit coupling rest on a further run, with no atom moved. All the others leave it out. In our tests on six compounds, our DFT code and VASP differed by 0.01 eV per atom on average in the coupling's effect on the formation energy.", "The hull is built from a list of measured and predicted phases of these elements, in the same method. Most of those were relaxed by a learned potential and then loosely by DFT, which in a few left the potential's cell as it was.", "In our tests the cohesive energies of 22 transition metals missed by 0.4 eV per atom on average, and a compound carries its elements' errors in proportion.", "The states at the Fermi level are averaged over about 0.1 eV.", "A label such as Au1 counts that element's sites, in the structure's order.", "The formation energy is relative to fcc Sr (ferromagnetic in r²SCAN, unlike the real metal; the moments lower that metal by about 8 meV per Sr atom), fcc Au, α-Ga and fcc Al.", "Our list of phases has no other structure of this formula, so none was compared."], "structure": {"cell": {"a": 4.375, "c": 11.037}, "sites": [["Sr", "2g", 0, 0.5, 0.2515], ["Au", "1a", 0, 0, 0], ["Au", "2g", 0, 0.5, 0.6304], ["Ga", "1c", 0.5, 0.5, 0.5], ["Ga", "1d", 0, 0, 0.5], ["Ga", "2g", 0, 0.5, 0.8645], ["Al", "1b", 0.5, 0.5, 0]], "relaxed_in": "r²SCAN", "before_relaxation": {"source": "a calculated one from the Alexandria database", "space_group": "P-4m2", "cell": {"a": 4.376, "c": 11.375}, "sites": [["Sr", "2g", 0, 0.5, 0.2502], ["Au", "1a", 0, 0, 0], ["Au", "2g", 0, 0.5, 0.635], ["Ga", "1c", 0.5, 0.5, 0.5], ["Ga", "1d", 0, 0, 0.5], ["Ga", "2g", 0, 0.5, 0.8647], ["Al", "1b", 0.5, 0.5, 0]]}}, "values": {"formation_energy_eV_per_atom": -0.606, "energy_above_hull_meV_per_atom": 29, "cohesive_energy_eV_per_atom": 3.49, "band_gap_eV": 0.0, "states_at_fermi_level_per_eV_per_atom": 0.39, "unenhanced_sommerfeld_coefficient_mJ_per_K2_per_mol_of_atoms": 0.91, "density_g_per_cm3": 8.43, "volume_Å3_per_atom": 21.12, "magnetic_order": "none", "formation_energy_with_spin_orbit_eV_per_atom": -0.624, "band_gap_with_spin_orbit_eV": 0.0, "states_at_fermi_level_with_spin_orbit_per_eV_per_atom": 0.39, "dimensions_of_bonding": 3, "is_polar": false, "nearest_neighbours_Å": {"Au–Ga": 2.58, "Ga–Al": 2.65, "Sr–Ga": 3.35}, "neighbours": {"Sr": "8 Ga (4 at 3.35 and 4 at 3.51 Å), 6 Au (4 at 3.36 and 2 at 3.53 Å) and 2 Al at 3.53 Å", "Au1": "4 Ga at 2.65 Å, 4 Al at 3.09 Å and 4 Sr at 3.53 Å [distorted cuboctahedron]", "Au2": "5 Ga (1 at 2.58 and 4 at 2.62 Å) and 4 Sr at 3.36 Å", "Ga1 and Ga2": "4 Au at 2.62 Å, 4 Ga at 3.09 Å and 4 Sr at 3.51 Å [distorted cuboctahedron]", "Ga3": "3 Au (1 at 2.58 and 2 at 2.65 Å), 2 Al at 2.65 Å and 4 Sr at 3.35 Å", "Al": "4 Ga at 2.65 Å, 4 Au at 3.09 Å and 4 Sr at 3.53 Å [distorted cuboctahedron]"}, "lowest_mixture_of_other_formulas": [{"formula": "SrAuGa3", "space_group": "Cmcm", "share_of_atoms": 0.667, "formation_energy_eV_per_atom": -0.593, "structure_is_by_analogy": true}, {"formula": "SrAu3Al2", "space_group": "Pnma", "share_of_atoms": 0.2, "formation_energy_eV_per_atom": -0.698, "structure_is_from": "the Materials Project"}, {"formula": "SrAu2Al", "space_group": "Pnma", "share_of_atoms": 0.133, "formation_energy_eV_per_atom": -0.754, "structure_is_by_analogy": true}], "energy_above_that_mixture_meV_per_atom": 29}, "notes_on_the_results": {"notes": ["No lower state came from starting with parallel or opposed spins."]}, "run_times": {"relaxation_and_ground_state": ["The learned potential PET-MAD, first guess at the structure, which DFT may not use (10 atoms): 12 s on 4 vCPUs (AMD EPYC).", "Our DFT code, r²SCAN single point, 11 runs: from 14 s (10 atoms, 144 k-points, light settings) to 49 s (20 atoms, 72 k-points, spin-polarised, light settings) on 4 vCPUs (AMD EPYC), summing to 4.1 min.", "Our DFT code, r²SCAN single point (20 atoms, 72 k-points, spin-polarised, light settings): 24 s on 16 vCPUs (AMD EPYC).", "Our DFT code, r²SCAN relaxation, 2 runs (10 atoms): 12 s (196 k-points, 5 steps) and 13 s (384 k-points, 3 steps) on 16 vCPUs (AMD EPYC).", "Our DFT code, r²SCAN single point with band energies (10 atoms, 200 k-points, bands at 121 k-points): 11 s on 16 vCPUs (AMD EPYC).", "Our DFT code, r²SCAN single point with density of states (10 atoms, 147 k-points, 1,176-point k-mesh for the density of states): 14 s on 16 vCPUs (AMD EPYC).", "Our DFT code, r²SCAN+SOC single point with density of states (10 atoms, 147 k-points, 1,176-point k-mesh for the density of states): 42 s on 16 vCPUs (AMD EPYC).", "Together these used 48 vCPU-minutes."]}}